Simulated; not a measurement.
{"formula": "Cs3Fe2F9", "space_group": "P6_3/mmc", "property": "refractive index and optical absorption", "method": {"name": "r²SCAN+U by independent particles, moved to HSE06's gap, without excitons, local fields, phonons or spin–orbit coupling", "program": "dft", "known_error": "We have no test on magnets, and in our tests on 54 other crystals with direct gaps over 1.2 eV, it missed the refractive index measured below the gap by 3% on average."}, "notes": ["In a magnet one shift for all transitions is crude, and those within an ion's own shell, which colour many such crystals, are missing.", "The onsets share the error of HSE06's gap. In our tests on 44 magnetic insulators of 3d metals, HSE06 missed the measured gap, mostly an edge of absorption, by 0.7 eV on average, and was usually too wide.", "The remaining notes are on the crystal's structure and ground state.", "The crystal's relaxation began in space group P-62c with 28 atoms in the primitive cell, and ended within 0.03 Å of the higher symmetry of space group P6_3/mmc.", "In our tests on five chlorides and bromides, the gap in r²SCAN with a U was up to 1.5 eV too narrow. We have tested no fluoride, whose gap may be several eV too narrow.", "r²SCAN+U can choose the wrong magnetic order, or give one to a crystal that really has none."], "caution": "The crystal's structure or ground state is in some doubt; see the notes after the results.", "values": {"refractive_index_at_long_wavelengths": 1.53, "electronic_permittivity": 2.34, "refractive_index_at_589_nm": 1.54, "refractive_index_at_589_nm_by_polarisation": {"across c": 1.55, "along c": 1.53}, "birefringence_at_long_wavelengths": 0.014, "birefringence_at_589_nm": 0.015, "abbe_number": 57, "onset_of_direct_absorption_at_1_per_μm_eV": 6.09, "onset_above_band_gap_eV": 0.78, "onset_of_direct_absorption_at_10_per_μm_eV": 6.15, "direct_absorption_at_589_nm_per_μm": 0, "efficiency_of_an_ideal_solar_cell_0.5_μm_thick_by_direct_absorption_percent": 0.0}, "structure": {"cell": {"a": 6.34, "c": 14.755}, "sites": [["Cs", "2c", "1/3", "2/3", 0.25], ["Cs", "4f", "1/3", "2/3", 0.5687], ["Fe", "4e", 0, 0, 0.1513], ["F", "6h", 0.867, 0.734, 0.25], ["F", "12k", 0.151, 0.302, 0.093]], "relaxed_in": "r²SCAN+U (U = 2.5 eV on Fe)", "starting_structure": "a calculated one from the Materials Project"}, "ground_state": {"method": "r²SCAN+U", "program": "dft", "energy_above_hull_meV_per_atom": 0, "magnetic_order": "antiferromagnetic", "kind_of_order_is_decided_in_this_method": false}, "notes_on_the_results": {"notes": ["Every transition is moved up by 1.34 eV, which makes the least direct gap 5.31 eV, as in HSE06. That is also its band gap.", "The transition across r²SCAN+U's least direct gap, at A, is forbidden or nearly so: its Kane energy 2|p|²/m is under 0.01 eV. No transition at that point up to 3.0 eV higher has a mean Kane energy of 1 eV.", "Direct absorption that is under 1 per μm, but can still matter in a thick piece, begins at the least direct gap of 5.31 eV.", "The polarisations' onsets lie close together: their spread, from where one reaches 1 per μm to where all do, is 0.03 eV.", "Up to 12 eV, the mean ε₂, smoothed by 0.1 eV, has peaks of 1.3 at 6.3 eV, 1.1 at 7.2 eV, 1.0 at 7.9 eV and 2.4 at 8.8 eV.", "The remaining notes are on the crystal's structure and ground state.", "The magnetic order is undecided, since the lowest states are too close to rank with confidence."]}, "run_times": {"this_property": ["HSE06 single point with band energies (28 atoms, 18 k-points, bands at 3 k-points, spin-polarised): 1.8 min on 16 vCPUs (AMD EPYC).", "r²SCAN+U single point with independent-particle optics (28 atoms, 108 k-points, 243 bands, k·p interpolation between the k-points, spin-polarised): 84 s on 16 vCPUs (AMD EPYC).", "r²SCAN+U single point with independent-particle optics (28 atoms, 108 k-points, 1 k-point for the optics, 75 empty bands, spin-polarised): 70 s on 16 vCPUs (AMD EPYC).", "Together these used 70 vCPU-minutes."]}}